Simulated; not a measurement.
{"series": "Guests put into the same voids of amorphous Ta₄N, in which only the guest changes", "guest": "La", "host": "amorphous Ta₄N", "what": "One extra La atom, put in turn into each cell's roomiest void and the roomiest that lies 4.5 Å or more from that, and the lowest way that was found out of the place in which it comes to rest. That can be the site of a host atom, which it has pushed away. These are single hops, often uphill or with neighbours moving too, and not a path across the film.", "method": "Plane-wave PAW DFT in our DFT code, in neutral cells at the host's own lattice, with a Gaussian smearing of 0.1 eV and no vibrational terms. r²SCAN relaxed the atoms to about 0.025 eV/Å, and ran climbing-image elastic bands to 0.06, at the one k-point (¼, ¼, ¼) and without the program's default test that a top has only one unstable direction. Its energies are single points with a search for lower electronic states, on a shifted 2×2×2 mesh, with a smooth cutoff centred on 510 eV, and are extrapolated to no smearing. PBEsol and RPBE have the same structures, scaled to the host's volume in that functional, with no relaxation or search of their own, so a very low barrier can come out negative. They start from r²SCAN's state, or for a foreign guest from V to Ni afresh, with a moment on it.", "search": "The learned potential PET-MAD-S 1.6 let the guest fall, up to six times, to any lower state that it found within 2 Å or behind a barrier under 0.3 eV. It then pulled it in up to 16 directions until it rested in a well 2 Å or more away, and relaxed up to six of those paths. r²SCAN ran up to four of the lowest. From r²SCAN's start, another learned potential then made bands to up to 32 points around the guest, and r²SCAN ran up to three of the lowest. Where r²SCAN met a lower start, both searches proposed again from there, for up to six rounds in all. r²SCAN's lowest band from the last start that moves the guest 1.8 Å or more is given, with any that ends in a well preferred.", "definitions": "The solution energy is the cell's with the guest, less the host's and that of an atom of the guest's element. Where the host relaxed to a lower state once the guest was taken out, that state is the reference (host_settled_by_eV). The barrier is the path's top over its start, and the top over the element is the sum of those two. Any settling of the glass along the path counts in its top and end. An element's reference is its crystal, relaxed in each functional: double hexagonal close-packed La. A rate is (kT/h) exp(−barrier/kT), with that prefactor assumed, for a guest that is already at the start. It ignores the hop back, and so is no rate of diffusion. Neighbours lie within 0.45 Å of the sum of the two covalent radii. Charges and volumes are Bader's, and are null where the program warned of unstable basins at or beside the guest, and for Be, whose charges proved erratic. Moments are Hirshfeld's, and in a host that is otherwise no magnet a small one on the cell alone may be an artefact. atoms_near lists those within 3.6 Å of the guest, by their x, y and z from it in Å. band is at the one k-point, and gives each image's distance of the guest from its start in Å, and its energy in eV. Of the other bands, an unfinished one was usually stopped as too high, so its top is no saddle, and one to no well ends under 0.05 eV below its top. band's_warnings are the program's own codes. estimated_change_at_a_relaxed_volume_eV comes from the pressures and the bulk modulus, and isn't included in any value.", "lab_check": "This missed its check. It rests on three loose measurements of Cu's activation energy, with a mark of 25% on average. The last probably includes the energy of solution, and our mean top over the element is 58% under it. We found no value that we could use for amorphous Ta–N, Ta–Si–N, Ti–Si–N, W–N or a carbide. In 32 scored cases in metallic glasses the same barrier was on average 53% off, and too low in all. So these single hops' barriers and rates shouldn't be taken for those of long-range diffusion. No solution energy was checked.", "known_errors": "Sites differ, so in nitrides and carbides a case's mean solution energy has a standard error of about 0.24 eV (34% of its typical size), and its mean barrier one of 0.23 eV (18%). In other hosts those are 0.16 eV (26%) and 0.18 eV (16%). A missed path leaves a barrier too high, and a missed site leaves a solution energy too high and usually its barrier too low. A settling of the glass that no run exposed counts as binding, and leaves a solution energy too low. The later rounds of the search lowered the first round's top by over 0.1 eV in 161 of 791 voids. In 5% of hops the motion across the top is chiefly the host's, so the barrier of the guest's own step may differ. In 15 cases, a search twice as hard from another seed moved 90 solution energies by a mean of 0.24 eV (31% of their mean size): 22 down and 14 up by over 0.1 eV, and at worst by 2.0. It moved 88 barriers by a mean of 0.29 eV (22% of their mean size): 22 down and 24 up by over 0.1 eV, and at worst by 2.5. It moved those 15 cases' mean barriers by a mean of 0.16 eV (12% of their mean size). Going from the one k-point to the mesh moved 1309 barriers of voids and vacancies by a mean of 0.05 eV (5% of their mean size), and a 3×3×3 mesh then moved 16 voids' barriers by a mean of 0.02 eV (1% of their mean size). VASP's r²SCAN, on the same structures, differed from 23 barriers by a mean of 0.005 eV (0.5% of their mean size). The test of a top's order left 13 voids' barriers unchanged, 12 of them in metallic glasses. Three more, in trial cells of nitrides, gave no comparison, as the repeat found a lower start. No larger cell was tried.", "the_host": {"cells": "3 periodic cells with no surface, chosen from four or five for a low energy and no strong Bragg peak, though so small a cell can be partly ordered or demixed. Learned potentials quenched them from the melt (NEP89, under 1 GPa, at about 200 K/ps; PET-MAD-S 1.6 at about 300 K/ps), with springs to keep hot anions from pairing. The learned PET-MAD-S 1.6 annealed each briefly and kept whichever of 650 or more local disturbances, swaps of unlike atoms among them, lowered it, and r²SCAN relaxed it to about zero stress. Such a glass can still settle further, and a deposited film can be more porous, less pure or crystalline.", "atoms_in_a_cell": {"N": 20, "Ta": 80}, "in_r²SCAN_without_spin": {"density_g_cm3": 15.5, "one_cell's_rough_bulk_modulus_GPa": 220, "states_at_the_Fermi_level_per_eV_and_atom": 0.56, "mean_Bader_charges_e": {"N": -1.79, "Ta": 0.45}}}, "over_the_voids": {"solution_energy_eV": {"count": 6, "mean": {"PBEsol": 1.83, "RPBE": 2.07}, "r²SCAN's_range": [0.95], "r²SCAN's_standard_error": 0.3, "methods'_agreement_beyond_0.05_eV": {"on_each_member's_sign": {"agree": 6, "disagree": 0}, "on_each_pair's_order": {"agree": 14, "disagree": 0, "too_close_to_tell": 1}}}, "barrier_eV": {"count": 6, "mean": {"r²SCAN": 3.3, "PBEsol": 3.27, "RPBE": 3.14}, "r²SCAN's_range": [5.02], "r²SCAN's_standard_error": 0.64, "methods'_agreement_beyond_0.05_eV": {"on_each_member's_sign": {"agree": 6, "disagree": 0}, "on_each_pair's_order": {"agree": 15, "disagree": 0}}}, "top_over_the_element_eV": {"count": 6, "mean": {"r²SCAN": 5.37, "PBEsol": 5.11, "RPBE": 5.21}, "r²SCAN's_range": [3.78, 7.84], "r²SCAN's_standard_error": 0.64, "methods'_agreement_beyond_0.05_eV": {"on_each_member's_sign": {"agree": 6, "disagree": 0}, "on_each_pair's_order": {"agree": 14, "disagree": 0, "too_close_to_tell": 1}}}}, "voids": [{"cell": 1, "solution_energy_eV": {"r²SCAN": 1.78, "PBEsol": 1.69, "RPBE": 1.84}, "barrier_eV": {"r²SCAN": 2.0, "PBEsol": 1.85, "RPBE": 1.91}, "top_over_the_element_eV": {"r²SCAN": 3.78, "PBEsol": 3.54, "RPBE": 3.75}, "end_over_start_eV": {"r²SCAN": 0.12, "PBEsol": 0.02, "RPBE": 0.04}, "log10_of_the_hop's_rate_per_s": {"100 °C": {"r²SCAN": -14.1, "PBEsol": -12.1, "RPBE": -12.9, "spread": 2.0}, "400 °C": {"r²SCAN": -1.8, "PBEsol": -0.7, "RPBE": -1.2, "spread": 1.1}}, "in_r²SCAN": {"start's_distance_from_the_void_Å": 0.5, "at_the_start": {"neighbours": {"N": {"count": 4, "shortest_Å": 2.53, "mean_Å": 2.73}, "Ta": {"count": 14, "shortest_Å": 2.75, "mean_Å": 3.28}}, "charge_e": 0.7, "volume_Å³": 18.7, "moment_μB": 0.0}, "host_atoms_displaced_over_1_Å_at_the_start": {"N": 1}, "rise_in_the_cell's_pressure_on_insertion_GPa": 3.7, "estimated_change_at_a_relaxed_volume_eV": {"solution_energy": -0.3, "barrier": -0.05}, "at_the_top": {"neighbours": {"N": {"count": 4, "shortest_Å": 2.48, "mean_Å": 2.87}, "Ta": {"count": 16, "shortest_Å": 2.58, "mean_Å": 3.47}}, "charge_e": 0.89, "volume_Å³": 20.1, "moment_μB": 0.0, "atoms_near": "N -2.03 1.38 0.34; Ta 0.02 -2.56 0.35; Ta -0.46 2.52 -0.78; N 0.28 -1.67 2.32; N 1.58 0.91 2.28; Ta -0.15 0.15 -3.00; Ta -0.33 0.33 3.07; N 2.03 0.00 -2.51; Ta 2.47 2.03 0.54; Ta 2.37 -0.96 2.14; Ta 3.37 -0.34 -0.65; Ta -1.23 -2.41 -2.30; Ta -3.35 -0.03 1.22"}, "moving_most_across_the_top": "the guest", "at_the_end": {"neighbours": {"N": {"count": 2, "shortest_Å": 2.56, "mean_Å": 2.63}, "Ta": {"count": 15, "shortest_Å": 2.83, "mean_Å": 3.41}}, "charge_e": 1.03, "volume_Å³": 20.6, "moment_μB": 0.0}, "jump_Å": 3.08, "neighbours_left_behind": 11, "other_atoms_that_moved_over_1_Å": ["Ta 2.9", "N 2.2", "Ta 2.1", "Ta 1.2"], "band": [[0.0, 0.0], [0.2, 0.77], [0.4, 1.4], [0.7, 2.0], [1.1, 2.01], [2.6, 1.25], [3.1, 0.15]], "other_bands'_tops_eV": ["2.79"], "moved_with_spin": false, "rise_in_the_cell's_pressure_from_start_to_top_GPa": 0.3}}, {"cell": 1, "barrier_eV": {"PBEsol": 3.43, "RPBE": 2.89}, "end_over_start_eV": {"PBEsol": 2.86, "RPBE": 2.37}, "log10_of_the_hop's_rate_per_s": {"100 °C": {"r²SCAN": -30.2, "PBEsol": -33.4, "RPBE": -26.1, "spread": 7.3}, "400 °C": {"r²SCAN": -10.7, "PBEsol": -12.5, "RPBE": -8.5, "spread": 4.0}}, "in_r²SCAN": {"start's_distance_from_the_void_Å": 1.3, "at_the_start": {"neighbours": {"N": {"count": 2, "shortest_Å": 2.53, "mean_Å": 2.56}, "Ta": {"count": 15, "shortest_Å": 3.01, "mean_Å": 3.37}}, "charge_e": 1.04, "volume_Å³": 20.1, "moment_μB": 0.0}, "host_atoms_displaced_over_1_Å_at_the_start": {"Ta": 4}, "rise_in_the_cell's_pressure_on_insertion_GPa": 3.78, "estimated_change_at_a_relaxed_volume_eV": {"solution_energy": -0.31, "barrier": -0.37}, "at_the_top": {"neighbours": {"Ta": {"count": 14, "shortest_Å": 2.67, "mean_Å": 3.37}}, "charge_e": 0.47, "volume_Å³": 22.4, "moment_μB": 0.0, "atoms_near": "Ta -2.06 1.60 0.57; Ta 1.83 1.95 0.59; Ta 2.43 -0.78 -1.24; Ta -1.93 -2.33 0.41; Ta -0.74 -1.35 -2.63; Ta -1.71 -0.40 2.50; Ta -3.18 -0.61 -1.17; N -2.85 1.35 -1.51; N -0.65 2.02 -2.79; Ta 3.18 -0.47 1.39; Ta 0.35 -3.27 -1.35; Ta -0.34 2.34 2.67"}, "moving_most_across_the_top": "the guest", "at_the_end": {"neighbours": {"N": {"count": 2, "shortest_Å": 2.49, "mean_Å": 2.7}, "Ta": {"count": 16, "shortest_Å": 2.61, "mean_Å": 3.45}}, "charge_e": 0.67, "volume_Å³": 20.8, "moment_μB": 0.0}, "jump_Å": 2.47, "neighbours_left_behind": 7, "other_atoms_that_moved_over_1_Å": ["Ta 2.8", "Ta 2.4", "Ta 1.5", "N 1.4", "Ta 1.4"], "band": [[0.0, 0.0], [0.2, 0.42], [0.3, 0.54], [0.3, 0.3], [0.3, 0.35], [0.2, 0.12], [0.4, 0.85], [0.4, 1.77], [0.5, 2.69], [1.4, 3.39], [2.5, 2.8]], "moved_with_spin": false, "rise_in_the_cell's_pressure_from_start_to_top_GPa": 1.77}}, {"cell": 2, "took_the_site_of_a_host_atom": "Ta", "solution_energy_eV": {"r²SCAN": 0.95, "PBEsol": 0.86, "RPBE": 1.01}, "barrier_eV": {"r²SCAN": 3.84, "PBEsol": 3.76, "RPBE": 3.65}, "top_over_the_element_eV": {"r²SCAN": 4.79, "PBEsol": 4.62, "RPBE": 4.66}, "end_over_start_eV": {"r²SCAN": 3.72, "PBEsol": 3.71, "RPBE": 3.53}, "log10_of_the_hop's_rate_per_s": {"100 °C": {"r²SCAN": -39.0, "PBEsol": -37.9, "RPBE": -36.4, "spread": 2.6}, "400 °C": {"r²SCAN": -15.6, "PBEsol": -15.0, "RPBE": -14.2, "spread": 1.4}}, "in_r²SCAN": {"start's_distance_from_the_void_Å": 2.2, "at_the_start": {"neighbours": {"N": {"count": 3, "shortest_Å": 2.51, "mean_Å": 2.8}, "Ta": {"count": 15, "shortest_Å": 2.72, "mean_Å": 3.42}}, "charge_e": 0.87, "volume_Å³": 20.5, "moment_μB": 0.0}, "host_atoms_displaced_over_1_Å_at_the_start": {"N": 1, "Ta": 1}, "rise_in_the_cell's_pressure_on_insertion_GPa": 3.69, "estimated_change_at_a_relaxed_volume_eV": {"solution_energy": -0.31, "barrier": -0.33}, "at_the_top": {"neighbours": {"N": {"count": 3, "shortest_Å": 2.43, "mean_Å": 2.57}, "Ta": {"count": 13, "shortest_Å": 2.84, "mean_Å": 3.41}}, "charge_e": 1.17, "volume_Å³": 21.2, "moment_μB": 0.0, "atoms_near": "N -2.06 -0.59 -1.14; N 0.54 -0.96 -2.38; N -1.29 0.26 2.31; Ta 2.35 -0.43 -1.52; Ta -2.82 0.13 0.87; Ta 1.64 2.58 1.06; Ta 0.90 2.58 -1.81; Ta 0.61 0.42 3.23; Ta 0.88 -2.89 -1.46; Ta -2.12 -2.64 -0.39; Ta -1.21 -1.89 2.72; N 2.45 1.08 2.32; Ta -2.47 1.13 -2.31; Ta -1.03 2.53 2.34"}, "moving_most_across_the_top": "Ta, 3.3 Å from the guest", "at_the_end": {"neighbours": {"N": {"count": 3, "shortest_Å": 2.43, "mean_Å": 2.57}, "Ta": {"count": 14, "shortest_Å": 2.86, "mean_Å": 3.48}}, "charge_e": 1.2, "volume_Å³": 21.3, "moment_μB": 0.0}, "jump_Å": 2.37, "neighbours_left_behind": 8, "other_atoms_that_moved_over_1_Å": ["Ta 2.5", "Ta 1.8"], "band": [[0.0, 0.0], [0.4, 0.2], [1.0, 0.89], [1.4, 1.38], [1.6, 1.99], [1.8, 2.6], [1.9, 2.67], [2.1, 2.85], [2.1, 3.6], [2.2, 3.88], [2.4, 3.71]], "moved_with_spin": false, "rise_in_the_cell's_pressure_from_start_to_top_GPa": 1.6}}, {"cell": 2, "took_the_site_of_a_host_atom": "Ta", "solution_energy_eV": {"r²SCAN": 2.81, "PBEsol": 2.44, "RPBE": 2.68}, "barrier_eV": {"r²SCAN": 5.02, "PBEsol": 4.91, "RPBE": 4.93}, "top_over_the_element_eV": {"r²SCAN": 7.84, "PBEsol": 7.35, "RPBE": 7.61}, "end_over_start_eV": {"r²SCAN": 0.7, "PBEsol": 0.76, "RPBE": 0.78}, "log10_of_the_hop's_rate_per_s": {"100 °C": {"r²SCAN": -55.0, "PBEsol": -53.4, "RPBE": -53.7, "spread": 1.6}, "400 °C": {"r²SCAN": -24.5, "PBEsol": -23.6, "RPBE": -23.8, "spread": 0.9}}, "in_r²SCAN": {"start's_distance_from_the_void_Å": 1.6, "at_the_start": {"neighbours": {"N": {"count": 1, "shortest_Å": 2.56, "mean_Å": 2.56}, "Ta": {"count": 16, "shortest_Å": 2.84, "mean_Å": 3.38}}, "volume_Å³": 20.3, "moment_μB": 0.0}, "host_atoms_displaced_over_1_Å_at_the_start": {"N": 1, "Ta": 2}, "rise_in_the_cell's_pressure_on_insertion_GPa": 4.46, "estimated_change_at_a_relaxed_volume_eV": {"solution_energy": -0.45, "barrier": -0.13}, "at_the_top": {"neighbours": {"Ta": {"count": 15, "shortest_Å": 2.56, "mean_Å": 3.36}}, "charge_e": 0.16, "volume_Å³": 21.4, "moment_μB": 0.0}, "moving_most_across_the_top": "Ta, 2.6 Å from the guest", "at_the_end": {"neighbours": {"Ta": {"count": 16, "shortest_Å": 2.6, "mean_Å": 3.36}}, "charge_e": 0.28, "volume_Å³": 20.6, "moment_μB": 0.0}, "jump_Å": 3.27, "neighbours_left_behind": 10, "other_atoms_that_moved_over_1_Å": ["Ta 3.0", "Ta 2.9"], "band": [[0.0, 0.0], [0.1, 0.48], [0.2, 1.46], [0.5, 2.58], [1.1, 3.49], [1.8, 4.58], [2.3, 5.01], [2.6, 4.68], [3.0, 3.15], [3.1, 1.18], [3.3, 0.64]], "other_bands'_tops_eV": ["5.75", "5.74 (unfinished)"], "moved_with_spin": false, "rise_in_the_cell's_pressure_from_start_to_top_GPa": 0.61}}, {"cell": 3, "solution_energy_eV": {"r²SCAN": 1.77, "PBEsol": 1.52, "RPBE": 1.78}, "barrier_eV": {"r²SCAN": 4.75, "PBEsol": 4.74, "RPBE": 4.55}, "top_over_the_element_eV": {"r²SCAN": 6.51, "PBEsol": 6.25, "RPBE": 6.33}, "end_over_start_eV": {"r²SCAN": 4.0, "PBEsol": 4.12, "RPBE": 3.81}, "log10_of_the_hop's_rate_per_s": {"100 °C": {"r²SCAN": -51.2, "PBEsol": -51.1, "RPBE": -48.5, "spread": 2.7}, "400 °C": {"r²SCAN": -22.4, "PBEsol": -22.3, "RPBE": -20.9, "spread": 1.5}}, "in_r²SCAN": {"start's_distance_from_the_void_Å": 1.3, "at_the_start": {"neighbours": {"N": {"count": 2, "shortest_Å": 2.52, "mean_Å": 2.52}, "Ta": {"count": 15, "shortest_Å": 2.83, "mean_Å": 3.41}}, "charge_e": 1.03, "volume_Å³": 20.3, "moment_μB": 0.0}, "host_atoms_displaced_over_1_Å_at_the_start": {"N": 3, "Ta": 13}, "rise_in_the_cell's_pressure_on_insertion_GPa": 3.38, "estimated_change_at_a_relaxed_volume_eV": {"solution_energy": -0.25, "barrier": -0.28}, "at_the_top": {"neighbours": {"N": {"count": 1, "shortest_Å": 2.98, "mean_Å": 2.98}, "Ta": {"count": 14, "shortest_Å": 2.58, "mean_Å": 3.39}}, "charge_e": 0.44, "volume_Å³": 22.5, "moment_μB": 0.0}, "moving_most_across_the_top": "the guest", "at_the_end": {"neighbours": {"Ta": {"count": 13, "shortest_Å": 2.67, "mean_Å": 3.22}}, "charge_e": 0.4, "volume_Å³": 21.7, "moment_μB": 0.0}, "jump_Å": 3.85, "neighbours_left_behind": 13, "other_atoms_that_moved_over_1_Å": ["Ta 1.2", "Ta 1.2", "Ta 1.0", "Ta 1.0"], "band": [[0.0, 0.0], [0.0, 0.26], [0.1, 0.07], [0.2, 0.07], [0.4, 0.51], [1.0, 2.16], [1.8, 4.03], [2.6, 4.68], [3.4, 4.35], [3.8, 4.3], [3.9, 3.9]], "proposed_paths_that_gave_no_band": 1, "moved_with_spin": false, "rise_in_the_cell's_pressure_from_start_to_top_GPa": 1.51}}, {"cell": 3, "solution_energy_eV": {"PBEsol": 2.57, "RPBE": 2.87}, "barrier_eV": {"PBEsol": 0.96, "RPBE": 0.9}, "top_over_the_element_eV": {"PBEsol": 3.53, "RPBE": 3.77}, "end_over_start_eV": {"PBEsol": 0.09, "RPBE": -0.03}, "log10_of_the_hop's_rate_per_s": {"100 °C": {"r²SCAN": -0.4, "PBEsol": -0.1, "RPBE": 0.7, "spread": 1.1}, "400 °C": {"r²SCAN": 5.8, "PBEsol": 5.9, "RPBE": 6.4, "spread": 0.6}}, "in_r²SCAN": {"start's_distance_from_the_void_Å": 1.3, "at_the_start": {"neighbours": {"N": {"count": 1, "shortest_Å": 2.75, "mean_Å": 2.75}, "Ta": {"count": 15, "shortest_Å": 2.69, "mean_Å": 3.36}}, "charge_e": 0.54, "volume_Å³": 21.1, "moment_μB": 0.0}, "host_atoms_displaced_over_1_Å_at_the_start": {"Ta": 1}, "rise_in_the_cell's_pressure_on_insertion_GPa": 3.69, "estimated_change_at_a_relaxed_volume_eV": {"solution_energy": -0.3, "barrier": -0.14}, "at_the_top": {"neighbours": {"N": {"count": 1, "shortest_Å": 2.57, "mean_Å": 2.57}, "Ta": {"count": 16, "shortest_Å": 2.78, "mean_Å": 3.48}}, "charge_e": 0.87, "volume_Å³": 21.4, "moment_μB": 0.0}, "moving_most_across_the_top": "Ta, 3.1 Å from the guest", "at_the_end": {"neighbours": {"N": {"count": 1, "shortest_Å": 2.46, "mean_Å": 2.46}, "Ta": {"count": 16, "shortest_Å": 2.82, "mean_Å": 3.41}}, "charge_e": 1.01, "volume_Å³": 20.3, "moment_μB": 0.0}, "jump_Å": 2.18, "neighbours_left_behind": 7, "other_atoms_that_moved_over_1_Å": ["Ta 2.6", "Ta 1.4"], "band": [[0.0, 0.0], [0.2, 0.11], [0.2, 0.13], [0.2, 0.11], [0.5, 0.04], [0.9, 0.2], [1.3, 0.53], [1.5], [1.8, 0.5], [2.0, 0.19], [2.2, -0.01]], "moved_with_spin": false, "rise_in_the_cell's_pressure_from_start_to_top_GPa": 0.77}}], "run_times": ["a search for paths on the learned potential PET-MAD-S 1.6 (101 atoms): 3,903 s on 16 vCPUs (Intel Xeon).", "r²SCAN relaxations and elastic bands in our DFT code, for a guest in a void, 6 runs (101 atoms): 46 to 183 s each on one H100.", "searches for saddles and their ends with a learned potential, and not DFT, 6 runs (101 atoms): 3 to 9 s each on one shared H100.", "searches for lower electronic states, and single points in r²SCAN, PBEsol and RPBE, in our DFT code, 7 runs (100 to 101 atoms): 65 to 175 s each on one H100.", "r²SCAN relaxation of an element's crystal in our DFT code (4 atoms): 338 s on 8 vCPUs (AMD EPYC).", "PBEsol relaxation of an element's crystal in our DFT code (4 atoms): 19 s on 8 vCPUs (AMD EPYC).", "RPBE relaxation of an element's crystal in our DFT code (4 atoms): 20 s on 8 vCPUs (AMD EPYC).", "searches for lower electronic states, and single points in r²SCAN, PBEsol and RPBE, in our DFT code, 2 runs (100 atoms): 51 to 53 s each on one H200."]}